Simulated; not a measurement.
{"material": "amorphous La₆₆Si₂₂Hf₁₂ oxide", "family": "amorphous high-κ oxides", "design": {"base": "La", "second": "Si", "second_percent": 22, "third": "Hf", "third_percent": 12, "fourth": null, "fourth_percent": 0, "nitrogen": 0}, "nominal_atomic_percent": {"Hf": 4.49, "La": 24.72, "O": 62.55, "Si": 8.24}, "method": "One cell of this glass, which learned potentials quenched from the melt and DFT then relaxed. One cell's values scatter about the glass's. Springs kept the hot anions from pairing. So fast a quench leaves more disorder than a real glass has, and the composition may really crystallise or unmix. VASP then calculated the cells in r²SCAN+rVV10 at one k-point, without spin. A cell counts as relaxed if no force is over 0.15 eV/Å. A learned potential proposes how the ions follow a strain or a field, and directions in which it slides are pinned. That can leave one cell's modulus a fifth too high. The moduli are Voigt's averages, an upper bound. Neighbours are counted within 1.32 times the cation's usual distance to its three nearest anions, and their means are over the cations. The mean bond length averages each kind of bond's median. The formation energy is from the elements' crystals and molecules, whose runs had their own cutoff and k-meshes, with no correction. The electrons' responses are plain r²SCAN's. The spectrum is of independent electrons on a finer mesh, with the empty bands raised by HSE06's shift. Tauc's line is fitted where α is 30,000 to 200,000 per cm, and no gap is given where it ends well below the cells' lowest transitions. The index is at 633 nm, from ε∞ in a finite field, with that spectrum's dispersion.", "check_against_measurements": {"summary": "Against measurements on dense films and bulk glasses of oxides and oxynitrides, this method's mean error, and its root-mean-square error in a change, were: density 1% low and 5% (45 cases); Young's modulus 18% low and 21% (29 cases); index 1% high and 3% (34 cases); dielectric constant κ 3% low and 37% (76 cases); Tauc gap 13% low and 23% (31 cases, and 1 with no value). Over amorphous materials of all sorts, they were 1% high and 2% for 50 bond lengths, and 1% high and 13% for 53 coordination numbers. No formation energy or thermal conductivity was compared.", "properties": {"density": {"bar": "met", "least_change_taken_as_resolved": "12%"}, "Young's modulus": {"bar": "missed, with an error in a change of 21% (23% among films), against a bar of 11% and 64% for predicting no change", "least_change_taken_as_resolved": "26%"}, "refractive index": {"bar": "missed, with an error in a change of 4.1% among films, against a bar of 3.5% and 19% for predicting no change", "least_change_taken_as_resolved": "7%"}, "dielectric constant κ": {"bar": "missed, with an error in a change of 37% (45% among films), against a bar of 15% and 90% for predicting no change", "least_change_taken_as_resolved": "57%"}, "Tauc gap": {"bar": "missed, with an error in a change of 23%, against a bar of 9% and 39% for predicting no change", "least_change_taken_as_resolved": "26%"}, "mean bond length": {"bar": "missed, with an error in a change of 2.7% among films, against a bar of 2% and 22% for predicting no change", "least_change_taken_as_resolved": "4%"}, "mean coordination number": {"bar": "missed, with an error in a change of 13% (15% among films), against a bar of 10% and 69% for predicting no change", "least_change_taken_as_resolved": "17%"}}}, "known_limit": "In the comparison with measurements, five of nine films with much La or Zr had a calculated κ of 1.6 to 1.8 times the measured one, though two of LaLuO₃ had a third too little. So a rise in κ that comes from adding either may not be real.", "atoms_in_the_cell": {"Hf": 4, "La": 24, "O": 60, "Si": 8}, "density_g_per_cm3": 5.814, "youngs_modulus_gpa": 76.189, "mean_coordination": 6.028, "mean_bond_length_angstrom": 2.307, "formation_energy_ev_per_atom": -3.605, "static_dielectric_constant": 20.049, "refractive_index": 1.943, "tauc_gap_ev": 5.63, "bulk_modulus_gpa": 77.237, "shear_modulus_gpa": 28.523, "electronic_dielectric_constant": 3.679, "hse06_gap_between_levels_at_gamma_ev": 4.99, "failures": [], "structure_from_the_learned_potential": {"cubic_cell_side_angstrom": 11.451, "positions_angstrom": {"Hf": [[10.475, 4.088, 0.725], [5.557, 8.215, 1.403], [2.989, 5.723, 5.947], [1.3, 5.327, 9.277]], "La": [[6.441, 0.344, 7.431], [6.912, 3.953, 6.447], [4.032, 11.395, 0.572], [4.367, 10.108, 4.26], [1.214, 0.177, 5.558], [9.753, 7.742, 1.242], [0.603, 4.141, 3.996], [1.972, 8.737, 7.733], [4.58, 2.352, 3.837], [2.324, 7.875, 0.327], [6.515, 7.807, 6.469], [7.436, 10.826, 2.357], [7.412, 9.241, 10.249], [10.002, 6.103, 6.486], [9.249, 1.741, 4.633], [8.057, 5.621, 10.038], [10.553, 0.055, 11.43], [2.603, 3.499, 0.218], [10.223, 2.798, 7.847], [10.075, 10.458, 7.639], [0.969, 8.101, 3.974], [7.7, 5.122, 3.14], [4.579, 6.026, 9.165], [3.485, 2.535, 7.455]], "O": [[0.625, 7.2, 9.999], [1.993, 1.072, 10.176], [10.938, 0.813, 9.192], [3.4, 6.622, 4.155], [8.842, 10.679, 4.286], [8.115, 10.74, 8.665], [3.676, 9.391, 1.758], [5.311, 2.308, 6.025], [11.065, 9.647, 5.286], [5.251, 4.821, 3.326], [0.568, 7.807, 1.766], [2.724, 1.555, 2.043], [4.852, 5.591, 6.737], [0.597, 11.444, 1.731], [7.784, 5.936, 5.37], [10.552, 0.855, 6.309], [1.24, 1.978, 7.693], [10.283, 3.779, 5.51], [8.652, 1.278, 1.575], [0.889, 6.188, 5.273], [0.554, 4.21, 10.793], [5.99, 4.296, 10.161], [5.835, 10.001, 6.032], [9.334, 7.747, 9.914], [6.186, 8.785, 3.181], [2.733, 4.617, 2.481], [6.087, 10.067, 0.633], [2.691, 3.865, 5.528], [2.919, 4.053, 9.041], [6.85, 7.153, 8.673], [8.623, 4.659, 7.991], [8.185, 3.881, 1.019], [5.346, 10.481, 9.402], [10.289, 4.848, 2.606], [11.097, 9.634, 9.984], [7.44, 3.193, 4.169], [3.356, 0.707, 5.031], [9.663, 2.52, 11.008], [0.493, 2.736, 1.522], [9.897, 5.781, 11.45], [11.339, 4.909, 7.983], [2.383, 6.393, 7.764], [10.989, 8.101, 7.852], [4.239, 6.667, 1.668], [9.777, 8.14, 3.645], [8.127, 1.926, 6.758], [2.894, 9.516, 10.006], [4.312, 8.356, 8.119], [2.818, 5.89, 10.765], [8.763, 8.687, 6.092], [4.608, 2.284, 11.359], [5.332, 0.394, 2.776], [7.28, 7.292, 0.779], [4.947, 8.102, 10.65], [7.1, 1.926, 10.893], [8.985, 9.91, 0.639], [5.474, 2.108, 8.809], [2.379, 9.325, 5.45], [0.561, 1.672, 3.811], [1.334, 10.946, 7.929]], "Si": [[1.116, 1.406, 2.287], [4.406, 9.188, 9.52], [3.926, 5.656, 2.897], [5.757, 2.686, 10.29], [1.097, 0.834, 8.867], [8.284, 2.371, 0.446], [10.838, 8.117, 9.485], [9.528, 9.287, 4.779]]}}, "structure_relaxed_by_dft": {"cubic_cell_side_angstrom": 11.433, "positions_angstrom": {"Hf": [[10.432, 4.041, 0.696], [5.554, 8.204, 1.393], [2.926, 5.721, 5.918], [1.298, 5.316, 9.289]], "La": [[6.416, 0.358, 7.404], [6.927, 3.958, 6.433], [4.006, 11.38, 0.534], [4.364, 10.108, 4.222], [1.268, 0.239, 5.608], [9.746, 7.693, 1.227], [0.575, 4.168, 3.957], [1.963, 8.71, 7.688], [4.636, 2.34, 3.797], [2.33, 7.864, 0.319], [6.549, 7.851, 6.442], [7.458, 10.786, 2.342], [7.407, 9.238, 10.22], [9.983, 6.09, 6.493], [9.256, 1.764, 4.649], [8.009, 5.62, 10.052], [10.585, 0.062, 0.025], [2.581, 3.493, 0.231], [10.224, 2.798, 7.891], [10.085, 10.462, 7.638], [0.96, 8.164, 3.941], [7.663, 5.114, 3.094], [4.55, 6.0, 9.138], [3.516, 2.671, 7.368]], "O": [[0.614, 7.179, 10.003], [1.973, 0.965, 10.299], [10.955, 0.822, 9.215], [3.466, 6.633, 4.183], [8.824, 10.712, 4.316], [8.089, 10.669, 8.591], [3.67, 9.379, 1.76], [5.363, 2.261, 5.994], [11.063, 9.698, 5.303], [5.211, 4.784, 3.266], [0.571, 7.811, 1.751], [2.725, 1.583, 2.059], [4.734, 5.318, 6.788], [0.627, 11.378, 1.808], [7.748, 5.951, 5.336], [10.572, 0.915, 6.341], [1.35, 1.935, 7.756], [10.247, 3.82, 5.494], [8.665, 1.258, 1.521], [0.892, 6.237, 5.256], [0.531, 4.172, 10.771], [5.964, 4.266, 10.115], [5.837, 10.002, 5.998], [9.312, 7.726, 9.919], [6.191, 8.761, 3.171], [2.65, 4.689, 2.479], [6.084, 10.043, 0.627], [2.592, 3.878, 5.456], [2.896, 4.017, 9.109], [6.836, 7.15, 8.641], [8.623, 4.682, 8.001], [8.144, 3.848, 0.978], [5.326, 10.465, 9.377], [10.231, 4.851, 2.558], [11.061, 9.627, 9.996], [7.416, 3.175, 4.126], [3.386, 0.722, 5.011], [9.614, 2.516, 10.902], [0.436, 2.665, 1.495], [9.878, 5.743, 11.398], [11.352, 4.878, 7.959], [2.379, 6.364, 7.768], [10.973, 8.092, 7.85], [4.224, 6.67, 1.655], [9.784, 8.194, 3.626], [8.141, 1.931, 6.78], [2.878, 9.476, 9.969], [4.31, 8.327, 8.075], [2.808, 5.875, 10.766], [8.774, 8.685, 6.091], [4.577, 2.279, 11.359], [5.359, 0.398, 2.747], [7.27, 7.236, 0.805], [4.943, 8.084, 10.63], [7.049, 1.878, 10.846], [8.983, 9.883, 0.649], [5.397, 2.076, 8.787], [2.383, 9.359, 5.422], [0.564, 1.702, 3.835], [1.338, 10.891, 7.965]], "Si": [[1.118, 1.394, 2.313], [4.398, 9.159, 9.484], [3.9, 5.667, 2.886], [5.709, 2.661, 10.261], [1.147, 0.795, 8.926], [8.253, 2.34, 0.388], [10.815, 8.109, 9.488], [9.532, 9.318, 4.784]]}}, "run_times": ["melt and quench on the learned potential PET-MAD-S 1.6 (with VASP's single points, to correct its pressure), 6 runs (96 to 99 atoms): 7,627 to 10,432 s each on 4 vCPUs (AMD EPYC).", "r²SCAN+rVV10 relaxation in VASP, 6 runs (96 to 99 atoms): 382 to 938 s each on 16 vCPUs (AMD EPYC, Intel Xeon).", "r²SCAN response to a field in VASP, 4 runs (96 to 99 atoms): 1,567 to 4,006 s each on 16 vCPUs (AMD EPYC, Intel Xeon).", "r²SCAN+rVV10 force constants in VASP, 4 runs (96 to 99 atoms): 718 to 2,783 s each on 16 vCPUs (AMD EPYC, Intel Xeon).", "r²SCAN+rVV10 elastic constants in VASP, 6 runs (96 to 99 atoms): 2,077 to 3,615 s each on 16 vCPUs (AMD EPYC, Intel Xeon).", "HSE06 levels in VASP, 4 runs (96 to 99 atoms): 435 to 586 s each on 16 vCPUs (AMD EPYC, Intel Xeon).", "r²SCAN optical spectrum in VASP, 4 runs (96 to 99 atoms): 935 to 1,255 s each on 16 vCPUs (AMD EPYC, Intel Xeon).", "r²SCAN response to a field in VASP (again, by damped steps, as the Born charges had missed their sum rule) (96 atoms): 4,084 s on 16 vCPUs (AMD EPYC)."]}